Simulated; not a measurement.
{"formula": "PuRhH3", "space_group": "Pm-3m", "property": "band gap", "method": {"name": "HSE06, without phonons or spin–orbit coupling", "program": "dft", "known_error": "In our tests HSE06 closed several narrow gaps, of up to 0.3 eV, and an optical one of 0.75 eV. A zero can also be false where the real crystal has a lower symmetry."}, "notes": ["The remaining notes are on the crystal's structure and ground state.", "A partly filled 5f shell has several states in r²SCAN, and a calculation can end in one that is up to 0.1 eV per atom above the lowest, with another gap and another ranking of the magnetic orders. In our tests, r²SCAN's volumes for metals with moments on plutonium ran from 6% too small to 10% too large.", "The ground state's moments on plutonium are the spins alone, without the orbital moments that spin–orbit coupling brings. The real moments on plutonium, and their order, may be quite different, and in many such metals they vanish.", "DFT can miss strong correlation in the 5f bands of plutonium, so the real states at the Fermi level may be quite different.", "r²SCAN can give a metal moments that are too large, or that the real one lacks, and can choose the wrong order."], "caution": "Some of these results are doubtful; see the notes after them.", "structure": {"cell": {"a": 3.714}, "sites": [["Pu", "1a", 0, 0, 0], ["Rh", "1b", 0.5, 0.5, 0.5], ["H", "3c", 0, 0.5, 0.5]], "relaxed_in": "r²SCAN", "starting_structure": "a calculated one from the Alexandria database"}, "values": {"band_gap_eV": 0.0}, "ground_state": {"method": "r²SCAN", "program": "dft", "energy_above_hull_meV_per_atom": 14, "band_gap_eV": 0.0, "band_gap_with_spin_orbit_eV": 0.0, "magnetic_order": "ferromagnetic", "kind_of_order_is_decided_in_this_method": false}, "notes_on_the_results": {"notes": ["Neither spin has a gap at the Fermi level in HSE06.", "HSE06's state is the lower of two that were found with the d or f orbitals filled differently, by 77 meV per atom.", "The remaining notes are on the crystal's structure and ground state.", "The magnetic order is undecided, since an order that lay near or below parallel spins in rougher runs has no final run on this structure.", "A distortion to a lower symmetry strains the crystal by up to 0.2%, which is averaged out in the structure that is given."]}, "run_times": {"this_property": ["HSE06 single point with band energies, 2 runs (5 atoms, 250 k-points, bands at 10 k-points, spin-polarised): 1.8 to 2.9 min each on 16 vCPUs (Intel Xeon).", "PBEsol+U single point, 8 runs (5 atoms, 54 k-points, spin-polarised): 4 to 16 s each on 4 vCPUs (Intel Xeon), summing to 77 s.", "PBEsol+U search for the lowest filling of the orbitals (5 atoms, 54 k-points, spin-polarised, light settings): 16 s on 4 vCPUs (Intel Xeon).", "Together these used 81 vCPU-minutes."]}}